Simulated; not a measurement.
{"series": "Sharp joins with LiAl(110)", "what_changes": "the other conductor, and with it the match of the lattices", "about": "These values are gathered from the members' own records, and the series may have further members that aren't given here. A pair of members is compared in the methods that have both. The methods disagree on it if two put it in opposite orders, each by more than any stated margin, and it's otherwise too close to tell if one is within that margin. Signs are counted likewise. A percentage is null where the mean size is within the margin. Agreement between methods doesn't show that they're right.", "quantities": [{"quantity": "the specific resistance at 300 K, in fΩ m²", "methods_and_checks": ["Landauer transmission at zero bias between perfect leads, by plane-wave DFT, with every method on one structure. The value is 1/G − (1/G₁ + 1/G₂)/2, where G₁ and G₂ are the ballistic conductances of the two leads alone. This method missed its lab check. On sharp joins of 27 pairs of elemental metals, the main method differed from the resistances measured in cold, mostly sputtered multilayers by a factor of 1.8 on average, with 16 too high, and several off by over threefold. A magnet counted by a quarter of the sum of its two spins' resistances. Without the 4 pairs that mix most in those samples the mean factor was 1.6. Where two pairs' measurements differ by over 75%, it ordered them rightly 83% of the time. Through a layer of h-BN it was many orders of magnitude under the one measurement, whose transferred sheet may not have been in clean contact. We found no usable measurement for a conducting liner, a residue or a compound's join."], "members": [{"member": "Cu(111)", "note": "10:2 cells of Cu:LiAl, with their closest rows 6° apart and strains of up to 1.2%. In r²SCAN and LAK: a crystal has few channels. ", "r²SCAN": 10.7, "PBEsol": 7.15, "LAK": 14.3}, {"member": "Mo(110)", "note": "4:1 cells of Mo:LiAl, with their closest rows 0° apart and strains of up to 0.3%. In r²SCAN and LAK: a crystal has few channels. ", "r²SCAN": 14.8, "PBEsol": 10.1, "LAK": 19.4}, {"member": "Ru(0001)", "note": "14:3 cells of Ru:LiAl, with their closest rows 4° apart and strains of up to 2.2%. In r²SCAN and LAK: a crystal has few channels. ", "r²SCAN": 15.8, "PBEsol": 10.6, "LAK": 20.6}], "agreement": {"margin": 0.02, "all methods": {"on_each_member's_sign": {"agree": 3, "disagree": 0}, "on_each_pair's_order": {"agree": 3, "disagree": 0}}, "PBEsol against r²SCAN": {"on_each_member's_sign": {"agree": 3, "disagree": 0}, "on_each_pair's_order": {"agree": 3, "disagree": 0}, "mean_difference": -4.48, "mean_absolute_difference_as_percent_of_the_mean_size": 32.6, "mean_absolute_difference_in_changes_between_members_as_percent_of_their_mean_size": 32.4}, "LAK against r²SCAN": {"on_each_member's_sign": {"agree": 3, "disagree": 0}, "on_each_pair's_order": {"agree": 3, "disagree": 0}, "mean_difference": 4.33, "mean_absolute_difference_as_percent_of_the_mean_size": 31.5, "mean_absolute_difference_in_changes_between_members_as_percent_of_their_mean_size": 23.5}}}, {"quantity": "the work of adhesion (the least, where several interfaces were parted), in J/m²", "methods_and_checks": ["Plane-wave DFT, at 0 K, with the other methods as single points. Works of adhesion missed our lab check, on 12 similar pairs, nearly all with Cu. Clean cells at 0 K differed from the measurements, most of which were made hot, by 99% of their size on average (10 too high)."], "members": [{"member": "Cu(111)", "note": "10:2 cells of Cu:LiAl, with their closest rows 6° apart and strains of up to 1.2%.", "r²SCAN": 2.31, "PBEsol": 2.46, "RPBE": 1.8}, {"member": "Mo(110)", "note": "4:1 cells of Mo:LiAl, with their closest rows 0° apart and strains of up to 0.3%.", "r²SCAN": 3.29, "PBEsol": 3.42, "RPBE": 2.83}, {"member": "Ru(0001)", "note": "14:3 cells of Ru:LiAl, with their closest rows 4° apart and strains of up to 2.2%.", "r²SCAN": 3.3, "PBEsol": 3.5, "RPBE": 2.8}], "agreement": {"margin": 0.05, "all methods": {"on_each_member's_sign": {"agree": 3, "disagree": 0}, "on_each_pair's_order": {"agree": 2, "disagree": 0, "too_close_to_tell": 1}}, "PBEsol against r²SCAN": {"on_each_member's_sign": {"agree": 3, "disagree": 0}, "on_each_pair's_order": {"agree": 2, "disagree": 0, "too_close_to_tell": 1}, "mean_difference": 0.16, "mean_absolute_difference_as_percent_of_the_mean_size": 5.4, "mean_absolute_difference_in_changes_between_members_as_percent_of_their_mean_size": 7.1}, "RPBE against r²SCAN": {"on_each_member's_sign": {"agree": 3, "disagree": 0}, "on_each_pair's_order": {"agree": 2, "disagree": 0, "too_close_to_tell": 1}, "mean_difference": -0.49, "mean_absolute_difference_as_percent_of_the_mean_size": 16.5, "mean_absolute_difference_in_changes_between_members_as_percent_of_their_mean_size": 5.1}}}]}